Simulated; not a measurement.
{"formula": "K3Au3Sb2", "space_group": "R-3m", "property": "point defect", "of": {"defect": "Tb on Au's site"}, "method": {"name": "DD-RSH-CAM supercell at one k-point, with the atoms held where r²SCAN+rVV10 left them after a search in PBEsol, and corrected for its size, with the 4f electrons of Tb held in the core, as many as Tb³⁺ has", "program": "VASP 6.6.1, with our DFT code for the band gap and the permittivities, and pydefect 0.10.1 for the correction", "known_error": "This sort of defect wasn't checked systematically, but donors' levels deeper than 0.1 eV were 0.4 eV from measured ones on average, and anion vacancies' 0.2 eV; any level at which the 4f shell of Tb gains or loses an electron is missing, and so is any charge that needs one."}, "notes": ["Charges from +2 to −2 were calculated, in a supercell of 48 atoms whose images lie 11.8 Å apart. There, at one mean-value k-point, away from Γ, VASP relaxed 19 defect structures with PBEsol, and then, with r²SCAN+rVV10, the best at each charge that the defect held. A relaxation stops, often at its first step in the second functional, once it is predicted to gain under 4 meV more in the first or 8 meV in the second, and that gain is counted. One that runs out of steps may have up to 50 meV left. The size correction (after Kumagai and Oba) uses a static permittivity of 14.5 to 17.2 by axis.", "The 4f electrons of Tb are held in the core, so any band edge, level or trapping that they would bring is left out.", "Only the nearest neighbours are listed, so longer bonds may be left out.", "The remaining notes are on the crystal's structure and ground state.", "Without spin–orbit coupling, a narrow gap in r²SCAN+rVV10 of a compound of Sb, Te, Hg or Tl can be too wide as well as too narrow.", "With spin–orbit coupling a gap in r²SCAN+rVV10 is usually too narrow, so it needn't be nearer the real one than the gap without."], "caution": "Some of these results are doubtful; see the notes after them.", "structure": {"cell": {"a": 6.154, "c": 21.542}, "sites": [["K", "3a", 0, 0, 0], ["K", "6c", 0, 0, 0.4204], ["Au", "9d", 0.5, 0, 0.5], ["Sb", "6c", 0, 0, 0.2599]], "relaxed_in": "r²SCAN+rVV10", "starting_structure": "a measured one from the Crystallography Open Database"}, "values": {"host_band_gap_eV": 1.57}, "ground_state": {"method": "r²SCAN+rVV10", "program": "our DFT code", "energy_above_hull_meV_per_atom": 0, "magnetic_order": "none"}, "notes_on_the_results": {"notes": ["VASP then ran DD-RSH-CAM on four of the defect's structures and on the perfect cell, with the atoms held. Those are the states that were stable in r²SCAN or might become so, and the hybrid hasn't tested any other charge. The valence-band top is the perfect cell's highest level, moved by r²SCAN's step from its k-point to the true top, and the gap of 1.6 eV is DD-RSH-CAM's by our DFT code. These values leave out spin–orbit coupling, which narrows the ground state's gap by 0.31 eV. DD-RSH-CAM's share of exact exchange falls from 100% at short range to 10% at long range, which is the inverse of the crystal's electronic permittivity, and is half way between at 0.4 Å. Where a band edge is made of d levels whose shell isn't full, DD-RSH-CAM's gap can be far too wide: by 1 to 3 eV in the monoxides from MnO to NiO (Liu et al., 2020, J. Phys.: Condens. Matter 32, 015502). In our tests it is 0.7 eV too wide in TiO₂, whose shell is empty, and in LiCoO₂, whose cobalt has no moment, it is 6.5 eV where HSE06 gives 4.2.", "As the Fermi level rises through the gap, the defect's charge goes from +2 to +1, then 0. (+2/+1) lies 0.53 eV above the valence-band top and 1.04 eV below the conduction-band bottom. (+1/0) lies 1.28 eV above the valence-band top and 0.29 eV below the conduction-band bottom. No negative state was found to be stable in the gap (though the crossing (0/−1) lies only 0.34 eV inside the conduction band).", "Counting from the valence-band top, the study from r²SCAN+rVV10's energies, in HSE06's gap of 1.4 eV, has (+2/+1) at 0.53 eV; (+1/0) at 1.17 eV. That puts (+2/+1) 0.86 eV and (+1/0) 0.22 eV below HSE06's conduction-band bottom.", "At a charge of +2, it has 4 Au at 2.91 Å, 2 Sb at 2.97 Å and 4 K at 3.76 to 3.80 Å, where Au had 2 Sb at 2.68 Å, 4 Au at 3.08 Å and 4 K at 3.52 Å. At a charge of +1, with one unpaired electron and 57% of the atoms' spin on one Tb, it has 4 Au at 2.93 Å, 2 Sb at 2.96 Å and 4 K at 3.74 Å, where Au had 2 Sb at 2.68 Å, 4 Au at 3.08 Å and 4 K at 3.52 Å. At a charge of 0, it has 4 Au at 2.90 to 2.96 Å, 2 Sb at 2.95 Å and 4 K at 3.72 Å, where Au had 2 Sb at 2.68 Å, 4 Au at 3.08 Å and 4 K at 3.52 Å.", "In r²SCAN another spin lay about as low at a charge of 0. The hybrid wasn't run with that spin, so such a charge may be more stable than it seems here."]}, "run_times": {"this_property": ["Our DFT code, r²SCAN DFPT permittivity and Born charges with their ground state (8 atoms, 108 k-points, 7×7×7 k-mesh for the density and further k-points of its own for the field's response): 98 s on 16 vCPUs (AMD EPYC).", "Our DFT code, RPA@r²SCAN dielectric matrix at one q-point with its ground state (8 atoms, 4 k-points, 983 empty bands, 150 eV screening cutoff): 15 s on 16 vCPUs (Intel Xeon).", "Our DFT code, DD-RSH-CAM single point (8 atoms, 108 k-points): 61 s on 16 vCPUs (Intel Xeon).", "Our DFT code, DD-RSH-CAM's screened stand-in single point with band energies (8 atoms, 108 k-points, bands at 2 k-points): 2.2 min on 16 vCPUs (Intel Xeon).", "Our DFT code, r²SCAN single point, 2 runs (8 atoms): 7 s (50 k-points) and 10 s (196 k-points) on 4 vCPUs (AMD EPYC).", "Our DFT code, r²SCAN single point with band energies, 2 runs (8 atoms, 50 k-points): 9 s (bands at 26 k-points) and 13 s (bands at 48 k-points) on 4 vCPUs (AMD EPYC).", "Our DFT code, HSE06 single point with band energies (8 atoms, 108 k-points, bands at 2 k-points): 86 s on 16 vCPUs (Intel Xeon).", "Our DFT code, r²SCAN single point with band energies (8 atoms, 108 k-points, bands at 4 k-points): 8 s on 4 vCPUs (Intel Xeon).", "Our DFT code, r²SCAN DFPT Γ-point phonons, permittivity and Born charges with their ground state (8 atoms, 108 k-points, 7×7×7 k-mesh for the density and further k-points of its own for the field's response): 2.6 min on 16 vCPUs (Intel Xeon).", "pydefect, finite-size charge corrections, 21 runs: 2 to 3 s each on 4 vCPUs, summing to 46 s.", "Its runs, timed or not, include those on the perfect crystal, and the semilocal search for the defect's structures."]}}